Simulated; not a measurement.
{"subject": "2H-MoSe₂ with O on 1% of the Se sites (3.2×10²⁰ cm⁻³)", "series": ["Dopants on 1% of the Se sites of 2H-MoSe₂ (3.2×10²⁰ cm⁻³)", "O on Se in 2H-MoSe₂"], "host": {"name": "2H-MoSe₂", "space_group": "P6_3/mmc", "conventional_vectors_ang": {"a": [3.305, 0.0, 0.0], "b": [-1.653, 2.863, 0.0], "c": [0.0, 0.0, 13.093]}, "about": "Its lattice was relaxed beforehand in our DFT code, with r²SCAN+rVV10. It's the bulk layered crystal, and not a monolayer. Where the cell has several layers, only one holds a dopant.", "conduction_edge_at": "0.54 of the way from Γ to K", "valence_edge_at": "Γ"}, "cell": {"about": "One neutral dopant in a periodic cell with the undoped lattice, so the dopants form an ordered array, all of them substitutional, with no pairs, clusters or compensating defects. It doesn't show whether so much can be dissolved, or how much of it would be active in a real sample. In particular, one neutral dopant can't form a negative DX centre by taking another's electron.", "formula": "Mo50Se99O", "nearest_dopants_apart_ang": 13.1, "vectors_ang": [[0.0, 0.0, -13.093], [8.263, -14.313, 0.0], [-16.527, 0.0, 0.0]]}, "structure": {"method": "r²SCAN+rVV10 in VASP 6.6.1 (our patched build), on a k-mesh of 3×3×3, through Γ, with our own optimiser. PBEsol first relaxed 6 starts with no symmetry in a cell of 72 atoms: the dopant on its site, with its neighbours moved out or in, with a bond broken in either of two ways, and shaken. r²SCAN+rVV10 then relaxed the lowest few there, each with the symmetry that it nearly had, and the best once more with no symmetry and a bond stretched. The lowest, and up to three others that might be lower at this concentration, were then relaxed in this cell. A form with less symmetry is taken only if it's lower by about 0.03 eV. In r²SCAN+rVV10, a dopant whose valence differs from the replaced atom's began with a moment, and unless one is given lost it, or was lower without it. A hybrid's own relaxation, which wasn't run, might trap a carrier that this leaves free.", "site": "Se site, beside 3 Mo", "point_group": "3m", "keeps_the_site's_symmetry": true, "dopant's_move_ang": 0.69, "bonds_ang": ["Mo 2.066", "Mo 2.066", "Mo 2.066"], "the_replaced_atom's_bonds_ang": ["Mo 2.530", "Mo 2.530", "Mo 2.530"], "atoms_near_the_dopant_ang": ["O 0.000 0.000 0.000", "Mo 1.548 -0.894 1.035", "Mo -1.548 -0.894 1.035", "Mo 0.000 1.788 1.035", "Se 0.000 0.000 2.833", "Se -3.217 -0.006 -0.669", "Se 3.217 -0.006 -0.669", "Se 1.614 -2.783 -0.669", "Se -1.614 -2.783 -0.669", "Se -1.603 2.790 -0.669", "Se 1.603 2.790 -0.669", "Mo 0.000 -3.793 0.985", "Mo -3.285 1.897 0.985", "Mo 3.285 1.897 0.985"]}, "lattice_strain": {"method": "r²SCAN+rVV10 in VASP 6.6.1 (our patched build): the doped cell's stress, less the undoped cell's and corrected for the plane waves' cutoff and the forces left on its atoms, over the host's stiffness. This is the strain that would free the cell, to first order, averaged over the dopant's orientations. It includes the free carriers' own effect. The bands below are at the undoped lattice, and the gap's further change is the undoped host's under this strain, in r²SCAN+rVV10.", "known_error": "Against measured lattices, for 17 dopants in Si, Ge, diamond, GaAs, GaSb and two oxides, the median error in the strain over the dopants' density was 0.25 Å³, or 9%, with every sign right, which passed our check. In those oxides, Nb's in SrTiO₃ was 1% too large, and Sn's in In₂O₃ 37% too small. It has no layered host.", "mean_linear_strain_percent": -0.091, "by_axis_percent": {"across c": -0.185, "along c": 0.098}, "linear_strain_over_the_dopants'_density_ang3": -2.81, "gap's_further_change_eV": 0.008}, "bands": {"method": "Each method is a self-consistent run in VASP 6.6.1 (our patched build) on the structure above, with a Gaussian smearing of 0.08 eV and no spin–orbit coupling. Our own script unfolds its orbitals by projecting them on the host's Bloch states. A doped cell's band edge is where most of the weight of the host's edge state has gone, so the dopant's own states may lie in the gap beyond it. Where the dopant splits degenerate states, an edge or valley is the mean of those that fold onto one k-point of the cell. Changes are from the same cell with no dopant, and an edge's own shift is against the mean potential at the cores of the host's atoms beyond the dopant's neighbours. A share on an atom is that of the weight within all the atoms' spheres. Carriers count as free where over half of their orbital (or 35%, if that gives a whole number of them) lies on the host's few states nearest the edge, or nearly all on its nearest dozen, and the edge itself holds some. Two filled orbitals that share one such state evenly count as one. The plane waves reach 430 eV, with the PAW files Mo_sv, O_GW and Se_GW. The array folds host states near the conduction edge onto each other, and the dopant's self-consistent potential mixes them. The scattering potential is the root-mean-square matrix element between those that first become nearly level, about 0.00 eV from the edge and 0.76 Å⁻¹ apart, times the cell's volume. Where a second band is nearly level at the same wavevector, the mean includes the element with it too, which may be zero by symmetry. In the Born approximation the rate of scattering between them goes as its square. It isn't a mobility, and says nothing of scattering between other states. It's left out where the dopant mixes them strongly with further levels.", "known_error": "For 11 isovalent dopants in tetrahedral hosts and In₂O₃, HSE06's change of gap, with the lattice free, always had the measured sign, and a median error of 0.02 eV, or 18% (15 to 34% in the meta-GGAs). It missed our check on the differences between one host's dopants. In our tests on F in ZnO and Al in Si, a cutoff of 620 eV with finer grids moved the meta-GGAs' change of gap, Fermi level and mass by at most 1%. For Al in 54 atoms of Si, a finer k-mesh moved HSE06's by 3%, 1% and under 1%. The array's shape matters. For 147 dopants in two shapes of cell, scaled to one concentration, r²SCAN's change of gap differed by a median of 0.012 eV (28% of it), and for one in ten by over 0.04 eV, or more than its own size.", "r²SCAN, a meta-GGA": {"k_mesh": "3×3×3, through Γ", "spin": "It was run without spin.", "outcome": "It gives no free carriers.", "undoped_gap_eV": 0.998, "gap_change_eV": -0.004, "conduction_edge": {"shift_eV": 0.016, "weight_kept_percent": 96, "on_the_dopant_percent": 0.1}, "valence_edge": {"shift_eV": 0.02, "weight_kept_percent": 98, "on_the_dopant_percent": 0.7}, "gap_between_the_cell's_filled_and_empty_bands_at_the_k_points_run_eV": 0.993, "next_valleys": [{"band": "conduction", "at": "0.25 of the way from K to H", "from_the_edge_when_undoped_eV": 0.179, "change_eV": -0.04}, {"band": "valence", "at": "K", "from_the_edge_when_undoped_eV": 0.322, "change_eV": 0.03}], "conduction_band_at_the_level_that_one_electron_for_each_dopant_would_reach": {"slope_over_the_undoped_band's": 0.96, "with_only_the_seven_nearest_put_down_to_the_array": 0.95, "with_the_array's_own_slowing": 0.92, "weight_kept_percent": 97, "on_the_dopant_percent": 0.3, "on_the_replaced_atom_when_undoped_percent": 0.2}, "scattering_potential_for_electrons_eV_ang3": 20.0}, "TASK, a meta-GGA made for band gaps": {"k_mesh": "3×3×3, through Γ", "spin": "It was run without spin.", "outcome": "It gives no free carriers.", "undoped_gap_eV": 1.223, "gap_change_eV": -0.007, "conduction_edge": {"shift_eV": 0.015, "weight_kept_percent": 95, "on_the_dopant_percent": 0.1}, "valence_edge": {"shift_eV": 0.021, "weight_kept_percent": 98, "on_the_dopant_percent": 0.7}, "gap_between_the_cell's_filled_and_empty_bands_at_the_k_points_run_eV": 1.179, "next_valleys": [{"band": "conduction", "at": "0.25 of the way from K to H", "from_the_edge_when_undoped_eV": 0.033, "change_eV": -0.039}, {"band": "valence", "at": "K", "from_the_edge_when_undoped_eV": 0.329, "change_eV": 0.032}], "scattering_potential_for_electrons_eV_ang3": 19.0}, "LAK, a meta-GGA made for gaps and bonding": {"k_mesh": "3×3×3, through Γ", "spin": "It was run without spin.", "outcome": "It gives no free carriers.", "undoped_gap_eV": 1.063, "gap_change_eV": -0.005, "conduction_edge": {"shift_eV": 0.015, "weight_kept_percent": 96, "on_the_dopant_percent": 0.1}, "valence_edge": {"shift_eV": 0.02, "weight_kept_percent": 98, "on_the_dopant_percent": 0.7}, "gap_between_the_cell's_filled_and_empty_bands_at_the_k_points_run_eV": 1.057, "next_valleys": [{"band": "conduction", "at": "0.25 of the way from K to H", "from_the_edge_when_undoped_eV": 0.172, "change_eV": -0.039}, {"band": "valence", "at": "K", "from_the_edge_when_undoped_eV": 0.313, "change_eV": 0.031}], "conduction_band_at_the_level_that_one_electron_for_each_dopant_would_reach": {"slope_over_the_undoped_band's": 0.96, "with_only_the_seven_nearest_put_down_to_the_array": 0.96, "with_the_array's_own_slowing": 0.93, "weight_kept_percent": 97, "on_the_dopant_percent": 0.3, "on_the_replaced_atom_when_undoped_percent": 0.2}, "scattering_potential_for_electrons_eV_ang3": 18.0}, "no_result": {"HSE06": "It wasn't run in this cell."}, "agreement": "The methods agree on the number of free carriers. At the undoped lattice the gap changes by no more than 0.01 eV in r²SCAN, TASK and LAK."}, "run_times": ["PBEsol relaxation of a doped cell in VASP, 6 runs (72 atoms): 594 to 1,264 s each on 16 vCPUs (AMD EPYC).", "r²SCAN+rVV10 relaxation of a doped cell in VASP, 3 runs (72 to 150 atoms): 1,096 to 7,622 s each on 32 vCPUs (AMD EPYC).", "r²SCAN bands of the doped cell in VASP (150 atoms): 4,274 s on 32 vCPUs (AMD EPYC).", "r²SCAN bands of the undoped cell in VASP (150 atoms): 2,286 s on 32 vCPUs (AMD EPYC).", "TASK bands of the doped cell in VASP (150 atoms): 3,558 s on 32 vCPUs (Intel Xeon).", "TASK bands of the undoped cell in VASP (150 atoms): 4,029 s on 32 vCPUs (AMD EPYC).", "LAK bands of the doped cell in VASP (150 atoms): 5,494 s on 32 vCPUs (AMD EPYC).", "LAK bands of the undoped cell in VASP (150 atoms): 2,541 s on 32 vCPUs (Intel Xeon).", "r²SCAN+rVV10 stress of the doped cell in VASP (150 atoms): 8,290 s on 32 vCPUs (AMD EPYC).", "r²SCAN+rVV10 stress of the undoped cell in VASP (150 atoms): 4,816 s on 32 vCPUs (AMD EPYC)."]}